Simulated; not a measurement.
{"series": "C between two crystals of NiAl(110)", "what_changes": "its amount", "about": "These values are gathered from the members' own records, and the series may have further members that aren't given here. A pair of members is compared in the methods that have both. The methods disagree on it if two put it in opposite orders, each by more than any stated margin, and it's otherwise too close to tell if one is within that margin. Signs are counted likewise. A percentage is null where the mean size is within the margin. Agreement between methods doesn't show that they're right.", "quantities": [{"quantity": "the specific resistance at 300 K, in fΩ m²", "methods_and_checks": ["Landauer transmission at zero bias between perfect leads, by plane-wave DFT, with every method on one structure. The value is 1/G − (1/G₁ + 1/G₂)/2, where G₁ and G₂ are the ballistic conductances of the two leads alone. A join with foreign atoms is in the lowest form that was found with the conductors' faces free to rearrange, and not as a process would leave it. Leads of one conductor are aligned or twinned, so their clean join has no ordinary grain boundary and little or no resistance, whereas two conductors' has its own. Its values can differ twofold between nearly tied forms, or between repeats. This method missed its lab check. On sharp joins of 27 pairs of elemental metals, the main method differed from the resistances measured in cold, mostly sputtered multilayers by a factor of 1.8 on average, with 16 too high, and several off by over threefold. A magnet counted by a quarter of the sum of its two spins' resistances. Without the 4 pairs that mix most in those samples the mean factor was 1.6. Where two pairs' measurements differ by over 75%, it ordered them rightly 83% of the time. Through a layer of h-BN it was many orders of magnitude under the one measurement, whose transferred sheet may not have been in clean contact. We found no usable measurement for a conducting liner, a residue or a compound's join."], "members": [{"member": "about 3 C atoms per nm²", "note": "It has 3.4 per nm². From the bottom up, the repeat's layers of atoms around the C are 5 Al + 5 Ni / 5 Al + 4 Ni / 5 Ni + 4 Al + 2 C (over 1.0 Å) / 5 Al + 5 Ni / 5 Al + 5 Ni, with 2.0, 2.0, 2.0 and 2.0 Å between their mean heights. Those foreign atoms have 1 bond to each other. The plane there that the fewest bonds between the leads' atoms cross has 94% as many as in the lower crystal, counting a bond as fading from 2.55 to 2.85 Å. Other forms, in r²SCAN: 0.351 (0.01 J/m² higher) and 0.325 (0.02 J/m² higher).", "r²SCAN": 0.331, "PBEsol": 0.322, "LAK": 0.336}, {"member": "about 7.5 C atoms per nm²", "note": "It has 6.9 per nm². From the bottom up, the repeat's layers of atoms around the C are 5 Al + 5 Ni / 5 Al + 5 Ni / 1 C / 4 Al + 4 Ni + 2 C / 1 C / 5 Al + 5 Ni / 5 Al + 5 Ni, with 2.0, 1.4, 0.7, 0.7, 1.3 and 2.0 Å between their mean heights. Those foreign atoms have 3 bonds to each other. The plane there that the fewest bonds between the leads' atoms cross has 81% as many as in the lower crystal, counting a bond as fading from 2.55 to 2.85 Å. Other forms, in r²SCAN: 0.706 (0.08 J/m² higher) and 0.731 (0.10 J/m² higher).", "r²SCAN": 0.729, "PBEsol": 0.713, "LAK": 0.743}, {"member": "about 12 C atoms per nm²", "note": "It has 12.1 per nm². From the bottom up, the repeat's layers of atoms around the C are 5 Al + 5 Ni / 5 Al + 5 Ni / 7 C + 3 Al + 3 Ni / 5 Al + 5 Ni / 5 Al + 5 Ni, with 2.0, 2.1, 2.1 and 2.0 Å between their mean heights. Those foreign atoms have 7 bonds to each other. The plane there that the fewest bonds between the leads' atoms cross has 59% as many as in the lower crystal, counting a bond as fading from 2.55 to 2.85 Å. Other forms, in r²SCAN: 1.25 (0.04 J/m² higher) and 1.14 (0.07 J/m² higher).", "r²SCAN": 1.38, "PBEsol": 1.33, "LAK": 1.44}], "agreement": {"margin": 0.02, "all methods": {"on_each_member's_sign": {"agree": 3, "disagree": 0}, "on_each_pair's_order": {"agree": 3, "disagree": 0}}, "PBEsol against r²SCAN": {"on_each_member's_sign": {"agree": 3, "disagree": 0}, "on_each_pair's_order": {"agree": 3, "disagree": 0}, "mean_difference": -0.025, "mean_absolute_difference_as_percent_of_the_mean_size": 3.1, "mean_absolute_difference_in_changes_between_members_as_percent_of_their_mean_size": 3.9}, "LAK against r²SCAN": {"on_each_member's_sign": {"agree": 3, "disagree": 0}, "on_each_pair's_order": {"agree": 3, "disagree": 0}, "mean_difference": 0.0263, "mean_absolute_difference_as_percent_of_the_mean_size": 3.2, "mean_absolute_difference_in_changes_between_members_as_percent_of_their_mean_size": 5.2}}}, {"quantity": "the least work of separation that was found, with the foreign atoms free to take either face, in J/m²", "methods_and_checks": ["Plane-wave DFT, at 0 K, with the other methods as single points. A join with foreign atoms is in the lowest form that was found with the conductors' faces free to rearrange, and not as a process would leave it. Leads of one conductor are aligned or twinned, so their clean join has no ordinary grain boundary and little or no resistance, whereas two conductors' has its own. Its values can differ twofold between nearly tied forms, or between repeats. The work of separation is the least that was found for a cut at the join, with the foreign atoms free to take any place on either face, so a fast crack may need more. The leads' atoms only relax after each such move, though that can rebuild a face. None comes from or goes to the bulk on parting, so the faces keep any vacancies of the join. Works of adhesion missed our lab check, on 12 similar pairs, nearly all with Cu. Clean cells at 0 K differed from the measurements, most of which were made hot, by 99% of their size on average (10 too high)."], "members": [{"member": "about 3 C atoms per nm²", "note": "It has 3.4 per nm². From the bottom up, the repeat's layers of atoms around the C are 5 Al + 5 Ni / 5 Al + 4 Ni / 5 Ni + 4 Al + 2 C (over 1.0 Å) / 5 Al + 5 Ni / 5 Al + 5 Ni, with 2.0, 2.0, 2.0 and 2.0 Å between their mean heights. Those foreign atoms have 1 bond to each other. The plane there that the fewest bonds between the leads' atoms cross has 94% as many as in the lower crystal, counting a bond as fading from 2.55 to 2.85 Å.", "r²SCAN": 3.19, "PBEsol": 3.32, "RPBE": 2.56}, {"member": "about 7.5 C atoms per nm²", "note": "It has 6.9 per nm². From the bottom up, the repeat's layers of atoms around the C are 5 Al + 5 Ni / 5 Al + 5 Ni / 1 C / 4 Al + 4 Ni + 2 C / 1 C / 5 Al + 5 Ni / 5 Al + 5 Ni, with 2.0, 1.4, 0.7, 0.7, 1.3 and 2.0 Å between their mean heights. Those foreign atoms have 3 bonds to each other. The plane there that the fewest bonds between the leads' atoms cross has 81% as many as in the lower crystal, counting a bond as fading from 2.55 to 2.85 Å.", "r²SCAN": 2.63, "PBEsol": 2.84, "RPBE": 2.11}, {"member": "about 12 C atoms per nm²", "note": "It has 12.1 per nm². From the bottom up, the repeat's layers of atoms around the C are 5 Al + 5 Ni / 5 Al + 5 Ni / 7 C + 3 Al + 3 Ni / 5 Al + 5 Ni / 5 Al + 5 Ni, with 2.0, 2.1, 2.1 and 2.0 Å between their mean heights. Those foreign atoms have 7 bonds to each other. The plane there that the fewest bonds between the leads' atoms cross has 59% as many as in the lower crystal, counting a bond as fading from 2.55 to 2.85 Å.", "r²SCAN": 2.14, "PBEsol": 2.35, "RPBE": 1.62}], "agreement": {"margin": 0.05, "all methods": {"on_each_member's_sign": {"agree": 3, "disagree": 0}, "on_each_pair's_order": {"agree": 3, "disagree": 0}}, "PBEsol against r²SCAN": {"on_each_member's_sign": {"agree": 3, "disagree": 0}, "on_each_pair's_order": {"agree": 3, "disagree": 0}, "mean_difference": 0.183, "mean_absolute_difference_as_percent_of_the_mean_size": 6.9, "mean_absolute_difference_in_changes_between_members_as_percent_of_their_mean_size": 7.6}, "RPBE against r²SCAN": {"on_each_member's_sign": {"agree": 3, "disagree": 0}, "on_each_pair's_order": {"agree": 3, "disagree": 0}, "mean_difference": -0.557, "mean_absolute_difference_as_percent_of_the_mean_size": 21.0, "mean_absolute_difference_in_changes_between_members_as_percent_of_their_mean_size": 10.5}}}]}